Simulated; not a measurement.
{"formula": "SrCa2CoF8", "space_group": "P2/m", "property": "band gap", "method": {"name": "HSE06, without phonons or spin–orbit coupling", "program": "dft", "known_error": "In our tests on 44 magnetic insulators of 3d metals, HSE06 missed the measured gap, mostly an edge of absorption, by 0.7 eV on average, and was usually too wide."}, "notes": ["Whether the gap is direct is judged in the zone of the magnetic cell, which is twice as large as the crystal's primitive cell and folds its bands.", "Excitations within a partly filled d shell can absorb light far below this gap.", "The remaining notes are on the crystal's structure and ground state.", "r²SCAN+U can choose the wrong magnetic order, or give one to a crystal that really has none."], "values": {"band_gap_eV": 5.86, "gap_type": "indirect, but nearly direct", "least_direct_gap_eV": 5.87, "sizes_of_the_largest_moments_within_atomic_spheres_μB": {"Co": 2.73}}, "structure": {"cell": {"a": 3.9, "b": 7.576, "c": 5.41, "beta": 92.22}, "sites": [["Sr", "1a", 0, 0, 0], ["Ca", "2l", 0.5, 0.2643, 0.5], ["Co", "1b", 0, 0.5, 0], ["F", "2m", 0.4934, 0, 0.7338], ["F", "2n", 0.4688, 0.5, 0.2313], ["F", "4o", 0.0163, 0.2749, 0.7527]], "relaxed_in": "r²SCAN+U (U = 2.3 eV on Co)", "starting_structure": "a calculated one from the Alexandria database"}, "ground_state": {"method": "r²SCAN+U", "program": "dft", "energy_above_hull_meV_per_atom": 53, "band_gap_eV": 4.76, "magnetic_order": "antiferromagnetic"}, "run_times": {"this_property": ["HSE06 single point with band energies (24 atoms, 20 k-points, bands at 3 k-points, spin-polarised): 52 s on 16 vCPUs (AMD EPYC)."]}}